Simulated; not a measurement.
{"formula": "LiMnPO4", "space_group": "Pnma", "property": "relaxed structure and ground state", "method": {"name": "PBE0", "program": "dft", "in_general": "The crystal is relaxed with density functional theory in a plane-wave PAW code, using PBE0, a hybrid functional with a quarter of exact exchange, with spin. DFT starts from a learned potential's guess (PET-MAD or PET-OMat) where that lies near the starting structure, and from the starting structure too where the guess goes far. A few collinear magnetic orders are tried wherever a moment survives, and the relaxation keeps the starting symmetry unless such an order lowers it. All this is at 0 K, for perfectly ordered crystals, without zero-point energy, spin–orbit coupling, a Hubbard U or long-range dispersion forces. Here r²SCAN relaxes each crystal first and searches its magnetic orders. PBE0 then relaxes it again on a coarser k-mesh, and its energy is corrected to the usual mesh by the change that r²SCAN shows between the two. In HSE06, where we tested it, that leaves an error of about 2 meV per atom in an insulator, and up to 20 in a metal. Where both functionals give a crystal no moments and a gap of over 0.15 eV, and r²SCAN shows that the coarser mesh displaces its structure, that is corrected in the same way."}, "structure": {"cell": {"a": 10.458, "b": 6.099, "c": 4.733}, "sites": [["Li", "4a", 0, 0, 0], ["Mn", "4c", 0.2188, 0.25, 0.473], ["P", "4c", 0.4081, 0.25, 0.9097], ["O", "4c", 0.0445, 0.25, 0.7121], ["O", "4c", 0.4041, 0.25, 0.231], ["O", "8d", 0.1611, 0.5491, 0.2779]], "relaxed_in": "PBE0", "starting_structure": "a measured one from the Crystallography Open Database", "before_relaxation": {"space_group": "Pnma", "cell": {"a": 10.46, "b": 6.1, "c": 4.744}, "sites": [["Li", "4a", 0, 0, 0], ["Mn", "4c", 0.2183, 0.25, 0.4719], ["P", "4c", 0.4077, 0.25, 0.9081], ["O", "4c", 0.0439, 0.25, 0.7073], ["O", "4c", 0.4032, 0.25, 0.2336], ["O", "8d", 0.1609, 0.5492, 0.2781]]}}, "values": {"volume_Å3_per_atom": 10.78, "density_g_per_cm3": 3.45, "formation_energy_eV_per_atom": -2.404, "band_gap_eV": 6.11, "least_direct_gap_eV": 6.3, "magnetic_order": "antiferromagnetic", "net_spin_moment_μB_per_formula_unit": 0.0, "largest_atomic_spin_moment_μB": 4.25}, "measured": ["Measured at an unlisted temperature: a = 10.460 Å, b = 6.100 Å and c = 4.744 Å (Geller and Durand, Acta Crystallographica, 1960; COD 9011037). The relaxed volume is 0.3% smaller. In the measured cell, the relaxed fractional coordinates put every atom within 0.03 Å of its measured place."], "notes_on_the_results": {"notes": ["Relaxed LiMnPO₄: space group Pnma, 28 atoms in the primitive cell, 10.78 Å³ per atom, 3.45 g/cm³", "Neighbours: Li has 6 O (2 at 2.10, 2 at 2.16 and 2 at 2.23 Å) [LiO₆ octahedron, angles 71 to 109°]. Mn has 6 O at 2.13 to 2.27 Å [MnO₆ octahedron, angles 65 to 118°]. P has 4 O (1 at 1.52, 1 at 1.54 and 2 at 1.55 Å). O1 has 1 P at 1.54 Å, 2 Li at 2.10 Å and 1 Mn at 2.14 Å. O2 has 1 P at 1.52 Å, 2 Li at 2.23 Å and 1 Mn at 2.25 Å. O3 has 1 P at 1.55 Å, 2 Mn at 2.13 and 2.27 Å and 1 Li at 2.16 Å. The shortest Li–Li distance is 3.05 Å, Li–Mn 3.32 Å and Mn–Mn 3.91 Å.", "Formation energy: −2.404 eV per atom, from bcc Li (space group Im-3m), antiferromagnetic δ-Mn (space group Im-3m, not its usual form), black P (space group Cmce; measured enthalpies usually start from red P or else from white P, which lies higher) and O₂ molecules.", "Magnetism: antiferromagnetic, with no net moment. Spins are opposed in all of the Mn–Mn pairs at 3.91 Å and in none at 4.73 Å. The spins form alternating (010) layers, 3.0 Å apart. The moments within atomic spheres, whose radii are about 0.4 of each atom's shortest bond and so grow with it, are Mn ±4.25 μB. r²SCAN searched the magnetic orders from 13 collinear starts, and its best with opposed spins was then relaxed in PBE0, as were parallel spins. In PBE0 it lies 14.0 meV per Mn below them. In r²SCAN itself, the best order with opposed spins lies 21 meV per Mn below parallel spins.", "r²SCAN had relaxed the crystal to 10.70 Å³ per atom.", "Band gap (PBE0): 6.11 eV, indirect, from the zone-boundary point k = (0, 0.5, 0) to Γ. The least direct gap is 6.30 eV, at Γ. On this structure r²SCAN's gap is 3.61 eV, and its least direct gap is 3.76 eV. Here k is in the reciprocal axes of the conventional cell."]}, "run_times": {"this_calculation": ["The learned potential PET-OMat, first guess at the structure, which DFT may not use (28 atoms): 9 s on 4 vCPUs (AMD EPYC).", "r²SCAN single point, 12 runs (28 atoms, spin-polarised): from 10 s (18 k-points) to 19 s (24 k-points, light settings) on 4 vCPUs (AMD EPYC), summing to 3.0 min.", "r²SCAN single point, 12 runs (spin-polarised): from 6 s (56 atoms, 12 k-points, light settings) to 47 s (28 atoms, 126 k-points) on 16 vCPUs, summing to 3.1 min.", "r²SCAN relaxation (28 atoms, 36 k-points, spin-polarised, 6 steps): 23 s on 16 vCPUs (Intel Xeon).", "PBE0 single point, 3 runs (28 atoms, spin-polarised): from 24 s (18 k-points) to 82 s (16 k-points) on 16 vCPUs, summing to 2.6 min.", "PBEsol+U single point, 2 runs (28 atoms, 8 k-points, spin-polarised): 9 to 11 s each on 4 vCPUs (AMD EPYC).", "PBE0 single point, 2 runs (28 atoms, 18 k-points, spin-polarised): 2.7 to 2.9 min each on 16 vCPUs.", "PBE0 relaxation, 2 runs (28 atoms, 18 k-points, spin-polarised): 88 s (6 steps) and 2.6 min (5 steps) on 16 vCPUs (AMD EPYC).", "r²SCAN single point with band energies, 3 runs (28 atoms, 126 k-points, spin-polarised): from 51 s (bands at 73 k-points) to 69 s (bands at 7 k-points) on 16 vCPUs, summing to 2.9 min.", "Together these used 5.2 vCPU-hours."]}}